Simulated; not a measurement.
{"formula": "WO3", "space_group": "P6_3/mcm", "property": "lattice thermal conductivity", "of": {"temperature_K": 300}, "method": {"name": "harmonic phonons by finite displacements in r²SCAN", "program": "Our DFT code for the forces and phonopy 4.13 for the interpolation, with our own scripts for the force constants and sums", "known_error": "In our tests of r²SCAN, 11 of 136 crystals with a measured structure had an imaginary mode, and in 7 crystals whose lowest mode was at 20i to 73i cm⁻¹, VASP's lay within 9 cm⁻¹ of it."}, "notes": ["The values leave out spin–orbit coupling.", "The remaining notes are on the crystal's structure and ground state.", "The gap in r²SCAN is typically 20 to 30% too narrow, by our tests."], "caution": "Some of these results are doubtful; see the notes after them.", "values": {"conductivity_W_per_m_K": null}, "structure": {"cell": {"a": 7.453, "c": 7.498}, "sites": [["W", "6g", 0.464, 0, 0.25], ["O", "6f", 0.5, 0, 0], ["O", "12j", 0.2076, 0.7841, 0.25]], "relaxed_in": "r²SCAN", "starting_structure": "a calculated one from the Materials Project"}, "ground_state": {"method": "r²SCAN", "program": "our DFT code", "energy_above_hull_meV_per_atom": 15, "magnetic_order": "none"}, "notes_on_the_results": {"notes": ["No conductivity was calculated, since the Boltzmann equation needs every phonon to be real.", "There are imaginary modes at 2 of the 4 wavevectors that were calculated. The lowest calculated mode is 144i cm⁻¹ at Γ. It has 80% of its kinetic energy on O and 20% on W, and moves the atoms mostly along c. O moves furthest. So the crystal would distort at 0 K, unless zero-point motion prevents it. Heat can make such a structure stable, which harmonic phonons can't show.", "The remaining notes are on the crystal's structure and ground state.", "The crystal lies 15 meV per atom above another structure of this formula, a measured one (COD 2106293) in space group P-1."]}, "run_times": {"this_property": ["Our DFT code, r²SCAN single point (24 atoms, 6×6×6 k-mesh): 31 s on 4 vCPUs (AMD EPYC).", "Our DFT code, r²SCAN single point, 36 runs: from 33 s (24 atoms, 6×6×6 k-mesh) to 2.5 min (48 atoms, 108 k-points) on 16 vCPUs (AMD EPYC), summing to 57 min.", "Our DFT code, r²SCAN DFPT permittivity and Born charges with their ground state (24 atoms, 4×4×4 k-mesh, further k-points of its own for the field's response): 2.4 min on 16 vCPUs (AMD EPYC).", "phonopy, phonon spectrum and thermal properties from given force constants (24 atoms): 4 s on 4 vCPUs (AMD EPYC).", "phonopy, phonon density of states from given force constants (24 atoms): 2 s on 4 vCPUs (AMD EPYC).", "Together these used 16 vCPU-hours."]}}